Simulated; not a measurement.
{"formula": "NiPt", "space_group": "P2/m", "property": "relaxed structure and formation energy", "method": {"name": "r²SCAN", "program": "dft", "known_error": "On magnetic metals in our tests, it missed measured formation enthalpies by 0.08 eV per atom and volumes by 2% on average. Its competing phases and elements may have used any of our builds. Put on one zero, their energies agreed within 0.13 meV per atom in nine of ten, but about one magnetic run in fifty ended in another state."}, "notes": ["A learned potential took the relaxation's first steps, and DFT finished it. No distortion of lower symmetry was looked for, except any that an order of spins or orbitals brings, so the crystal may be unstable against one.", "The values with spin–orbit coupling rest on a further run, with no atom moved and the spins started along c. All the others leave it out.", "The hull is built from a list of measured and predicted phases of these elements, in the same method. Most of those were relaxed by a learned potential and then loosely by DFT, which in a few left the potential's cell as it was.", "In our tests the cohesive energies of 22 transition metals missed by 0.4 eV per atom on average, and a compound carries its elements' errors in proportion.", "The states at the Fermi level are averaged over about 0.1 eV.", "A label such as Ni1 counts that element's sites, in the structure's order.", "The formation energy is relative to ferromagnetic fcc Ni and fcc Pt.", "r²SCAN can give a metal moments that are too large, or that the real one lacks, and can choose the wrong order."], "values": {"formation_energy_eV_per_atom": -0.102, "energy_above_hull_meV_per_atom": 30, "cohesive_energy_eV_per_atom": 5.27, "band_gap_eV": 0.0, "states_at_fermi_level_per_eV_per_atom": 0.58, "unenhanced_sommerfeld_coefficient_mJ_per_K2_per_mol_of_atoms": 1.36, "density_g_per_cm3": 15.8, "volume_Å3_per_atom": 13.34, "magnetic_order": "antiferromagnetic", "kind_of_order_is_decided_in_this_method": true, "net_moment_μB_per_formula_unit": 0.0, "formation_energy_with_spin_orbit_eV_per_atom": -0.092, "band_gap_with_spin_orbit_eV": 0.0, "states_at_fermi_level_with_spin_orbit_per_eV_per_atom": 0.61, "dimensions_of_bonding": 3, "is_polar": false, "nearest_neighbours_Å": {"Ni–Ni": 2.51, "Ni–Pt": 2.55}, "neighbours": {"Ni1": "4 Pt at 2.56 Å and 8 Ni (2 at 2.59, 4 at 2.63 and 2 at 2.69 Å) [cuboctahedron]", "Ni2": "6 Pt (2 at 2.55 and 4 at 2.59 Å) and 6 Ni (2 at 2.69 and 4 at 2.72 Å) [cuboctahedron]", "Ni3": "8 Ni at 2.51 to 2.87 Å and 4 Pt (2 at 2.57 and 2 at 2.59 Å) [cuboctahedron]", "Ni4": "4 Ni (2 at 2.54, 1 at 2.59 and 1 at 2.79 Å) and 8 Pt at 2.65 to 2.75 Å [cuboctahedron]", "Pt1": "5 Ni (1 at 2.55, 2 at 2.59 and 2 at 2.69 Å) and 7 Pt at 2.68 to 2.88 Å [cuboctahedron]", "Pt2": "6 Ni at 2.56 to 2.75 Å and 6 Pt at 2.63 to 2.83 Å [cuboctahedron]"}, "lowest_mixture_of_other_formulas": [{"formula": "Ni4Pt3", "space_group": "Immm", "share_of_atoms": 0.636, "formation_energy_eV_per_atom": -0.113, "structure_is_from": "Alexandria"}, {"formula": "Ni3Pt5", "space_group": "P4/mmm", "share_of_atoms": 0.364, "formation_energy_eV_per_atom": -0.125, "structure_is_from": "Alexandria"}], "energy_above_that_mixture_meV_per_atom": 16}, "measured": ["Measured on Pt0.5Ni0.5 (alloy, disordered fcc, Fm-3m): Sommerfeld coefficient 12.81 mJ/(K²·mol of atoms) (polycrystal, disordered, low-temperature specific heat).", "Measured on Pt0.5Ni0.5 (alloy, disordered fcc, Fm-3m): band gap 0 eV (a metal, no gap).", "Measured on NiPt (P4/mmm): formation enthalpy -19 kJ/mol, or -0.096 eV/atom (298 K, calorimetry).", "Measured on Ni0.5Pt0.5 (alloy, Fm-3m): saturation moment per atom 0.22 μB (average moment per atom).", "Measured on NiPt (disordered, Fm-3m): saturation moment per atom 0.25 μB (disordered, vibrating sample magnetometer)."], "structure": {"cell": {"a": 4.618, "b": 5.378, "c": 6.446, "beta": 90.69}, "sites": [["Ni", "1a", 0, 0, 0], ["Ni", "1b", 0, 0.5, 0], ["Ni", "2j", 0.5, 0.2332, 0], ["Ni", "2m", 0.3307, 0, 0.6777], ["Pt", "2n", 0.3316, 0.5, 0.6865], ["Pt", "4o", 0.1705, 0.2446, 0.3189]], "relaxed_in": "r²SCAN", "before_relaxation": {"source": "a calculated one from the Alexandria database", "space_group": "P2/m", "cell": {"a": 4.645, "b": 5.428, "c": 6.471, "beta": 90.8}, "sites": [["Ni", "1a", 0, 0, 0], ["Ni", "1b", 0, 0.5, 0], ["Ni", "2j", 0.5, 0.2352, 0], ["Ni", "2m", 0.3319, 0, 0.6741], ["Pt", "2n", 0.3326, 0.5, 0.6849], ["Pt", "4o", 0.1701, 0.2442, 0.3216]]}}, "notes_on_the_results": {"notes": ["The crystal lies 30 meV per atom above another structure of this formula, one from the Materials Project in space group P4/mmm. That structure has a formation energy of −0.132 eV per atom and 13.1 Å³ per atom, and is listed with 2 atoms in its primitive cell. On its own mesh of k-points, that structure's gap is zero in r²SCAN. The Materials Project or the COD lists a sample in that space group."]}, "run_times": {"relaxation_and_ground_state": ["The learned potential PET-OMat, first guess at the structure, which DFT may not use (12 atoms): 8 s on 4 vCPUs (Intel Xeon).", "r²SCAN single point, 2 runs (12 atoms): 15 s (200 k-points, light settings) and 24 s (60 k-points, spin-polarised) on 4 vCPUs.", "r²SCAN single point, 38 runs (spin-polarised): from 11 s (12 atoms, 200 k-points, light settings) to 96 s (24 atoms, 120 k-points, light settings) on 16 vCPUs (AMD EPYC), summing to 22 min.", "r²SCAN relaxation, 4 runs (spin-polarised): from 26 s (12 atoms, 240 k-points, 5 steps) to 68 s (24 atoms, 288 k-points, 4 steps) on 16 vCPUs (AMD EPYC), summing to 2.9 min.", "r²SCAN single point with band energies (24 atoms, 288 k-points, bands at 220 k-points, spin-polarised): 2.8 min on 16 vCPUs (AMD EPYC).", "r²SCAN single point with density of states (24 atoms, 64 k-points, 512-point k-mesh for the density of states, spin-polarised): 70 s on 16 vCPUs (AMD EPYC).", "r²SCAN+SOC single point with density of states (24 atoms, 64 k-points, 512-point k-mesh for the density of states): 4.7 min on 16 vCPUs (AMD EPYC).", "Together these used 9.0 vCPU-hours."]}}